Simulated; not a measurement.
{"formula": "LaV(PO4)2", "space_group": "C2/m", "property": "lattice thermal conductivity", "of": {"temperature_K": 300}, "method": {"name": "harmonic phonons by finite displacements in r²SCAN+U", "program": "Our DFT code for the forces and phonopy 4.13 for the interpolation, with our own scripts for the force constants and sums", "known_error": "In our tests of r²SCAN, 11 of 136 crystals with a measured structure had an imaginary mode, and in 7 crystals whose lowest mode was at 20i to 73i cm⁻¹, VASP's lay within 9 cm⁻¹ of it."}, "notes": ["Wavevectors q are in the reciprocal axes of the conventional cell.", "The remaining notes are on the crystal's structure and ground state.", "In our tests on oxides, the gap in r²SCAN with a U missed measured ones by 0.5 eV on average, and was about as often too wide as too narrow.", "r²SCAN+U can choose the wrong magnetic order, or give one to a crystal that really has none.", "With a U, an order of the d orbitals can distort a crystal far more than it really does."], "caution": "Some of these results are doubtful; see the notes after them.", "values": {"conductivity_W_per_m_K": null}, "structure": {"cell": {"a": 8.865, "b": 5.116, "c": 6.794, "beta": 90.98}, "sites": [["La", "2a", 0, 0, 0], ["V", "2c", 0, 0, 0.5], ["P", "4i", 0.3337, 0, 0.2365], ["O", "4i", 0.1713, 0, 0.3073], ["O", "4i", 0.3324, 0, 0.0118], ["O", "8j", 0.0816, 0.2548, 0.6919]], "relaxed_in": "r²SCAN+U (U = 1 eV on V)", "starting_structure": "a calculated one from the Alexandria database"}, "ground_state": {"method": "r²SCAN+U", "program": "our DFT code", "energy_above_hull_meV_per_atom": 44, "magnetic_order": "antiferromagnetic"}, "notes_on_the_results": {"notes": ["No conductivity was calculated, since the Boltzmann equation needs every phonon to be real.", "There are imaginary modes at 6 of the 6 wavevectors that were calculated. The lowest calculated mode is 73i cm⁻¹ at q = (0, 0, 1/2). It has 57% of its kinetic energy on La and 43% on O, and moves the atoms mostly along b. O moves furthest. So the crystal would distort at 0 K, unless zero-point motion prevents it. Heat can make such a structure stable, which harmonic phonons can't show.", "Its d or f orbitals are ordered, and how its modes split depends on which of their states the search found.", "The remaining notes are on the crystal's structure and ground state.", "The crystal's relaxation began in space group P-3m1 with 12 atoms in the primitive cell, and didn't keep that symmetry."]}, "run_times": {"this_property": ["Our DFT code, r²SCAN+U single point, 101 runs (spin-polarised): from 17 s (24 atoms, 72 k-points) to 3.0 min (48 atoms, 36 k-points) on 16 vCPUs (Intel Xeon), summing to 2.1 h.", "Our DFT code, PBEsol+U single point, 4 runs (24 atoms, spin-polarised): from 12 s (24 k-points, light settings) to 23 s (36 k-points) on 4 vCPUs (Intel Xeon), summing to 64 s.", "Our DFT code, PBEsol+U single point (24 atoms, 135 k-points, spin-polarised): 15 s on 16 vCPUs (Intel Xeon).", "Our DFT code, PBEsol+U search for the lowest filling of the orbitals, 2 runs (24 atoms, 12 k-points, spin-polarised, light settings): 11 s to 1.8 min each on 4 vCPUs (Intel Xeon).", "Our DFT code, PBEsol+U relaxation (24 atoms, 36 k-points, spin-polarised, 8 steps): 16 s on 16 vCPUs (Intel Xeon).", "Our DFT code, PBEsol+U single point with band energies, 3 runs (24 atoms, 135 k-points, spin-polarised): from 18 s (bands at 49 k-points) to 33 s (bands at 91 k-points) on 16 vCPUs (Intel Xeon), summing to 70 s.", "Our DFT code, PBEsol+U DFPT permittivity and Born charges with their ground state (24 atoms, 48 k-points, further k-points of its own for the field's response, spin-polarised): 1.9 min on 16 vCPUs (Intel Xeon).", "phonopy, phonon spectrum and thermal properties from given force constants (12 atoms): 18 s on 4 vCPUs (Intel Xeon).", "phonopy, phonon density of states from given force constants (12 atoms): 8 s on 4 vCPUs (Intel Xeon).", "Together these used 35 vCPU-hours."]}}